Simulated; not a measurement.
{"formula": "MoOCl3", "space_group": "P2_1/c", "property": "effective masses", "method": {"name": "r²SCAN+U+rVV10 without spin–orbit coupling or phonons, as the bare bands' conductivity masses, averaged over each edge's carriers at 300 K", "program": "The DFT code and BoltzTraP2 26.3.1"}, "notes": ["A carrier's mass is the harmonic mean over directions.", "The distance to the next band is the least at one k-point, among the states within 0.1 eV of the edge.", "The moments are held in their order, which a real crystal may have lost at 300 K. Another order, even of nearly the same energy, can halve or double a heavy mass.", "Values are capped at 50 mₑ. A heavier mass is only rough, and the interpolation's noise can make it far too light.", "These masses can depend strongly on the U, and with the same U two codes differed by a quarter in one of our tests. Real carriers in such a crystal may hop as small polarons, which are left out.", "Coordinates of k are in the reciprocal axes of the conventional cell.", "The remaining notes are on the crystal's structure and ground state.", "A real form can lie above another if it is made at high pressure or temperature. DFT can also misrank two forms, as r²SCAN puts rutile above anatase, and hcp Co above bcc.", "r²SCAN+U+rVV10 can choose the wrong magnetic order, or give one to a crystal that really has none.", "A U can give moments to a compound with one d electron that really has none, as it does the metal SrVO₃, and VO₂, whose ions really pair."], "caution": "Some of these results are doubtful; see the notes after them.", "structure": {"cell": {"a": 5.664, "b": 13.389, "c": 6.04, "beta": 92.32}, "sites": [["Mo", "4e", 0.0132, 0.1585, 0.3077], ["O", "4e", 0.1795, 0.5767, 0.1056], ["Cl", "4e", 0.1917, 0.6908, 0.5557], ["Cl", "4e", 0.2739, 0.1829, 0.6162], ["Cl", "4e", 0.289, 0.0622, 0.1413]], "relaxed_in": "r²SCAN+U+rVV10 (U = 2.7 eV on Mo)", "starting_structure": "a measured one from the Crystallography Open Database"}, "values": {"electron_mass_mₑ": 22, "electron_masses_by_direction_mₑ": {"along c": 7.6, "normal to the bc plane": "over 50", "along b": "over 50"}, "electron_density_of_states_mass_mₑ": 15, "effective_density_of_conduction_states_at_300_K_per_cm3": 1.5e+21, "conduction_bottom_at": "zone-boundary point k = (0.5, 0.5, 0)", "distance_to_the_next_conduction_band_of_its_spin_eV": 0.0, "hole_mass_mₑ": 9.4, "hole_masses_by_direction_mₑ": {"at 7° from c": 3.7, "at 7° from the normal to the bc plane": 22, "along b": "over 50"}, "hole_density_of_states_mass_mₑ": 11, "effective_density_of_valence_states_at_300_K_per_cm3": 8.7e+20, "valence_top_at": "zone-boundary point k = (0.5, 0.5, 0)", "distance_to_the_next_valence_band_of_its_spin_eV": 0.13}, "ground_state": {"method": "r²SCAN+U+rVV10", "program": "dft", "energy_above_hull_meV_per_atom": 27, "magnetic_order": "antiferromagnetic", "kind_of_order_is_decided_in_this_method": false}, "notes_on_the_results": {"notes": ["Electrons, whose edge lies at the zone-boundary point k = (0.5, 0.5, 0): 7.56 mₑ along c, 220 normal to the bc plane and 1500 along b, with a harmonic mean of 21.8. Their density-of-states mass, with all bands and valleys, is 15.4 mₑ. At the edge's own wavevector, the next band of its spin lies 0.09 eV higher. Among the states within 0.1 eV of the edge, that vertical distance falls to zero.", "Holes, whose edge lies at the zone-boundary point k = (0.5, 0.5, 0): 3.67 mₑ at 7° from c, 21.8 at 7° from the normal to the bc plane and 11000 along b, with a harmonic mean of 9.42. Their density-of-states mass, with all bands and valleys, is 10.6 mₑ. At the edge's own wavevector, the next band of its spin lies 0.29 eV lower. Among the states within 0.1 eV of the edge, that vertical distance falls to about 0.13 eV.", "The remaining notes are on the crystal's structure and ground state.", "The crystal lies 27 meV per atom above another structure of this formula, one from our own calculations in space group P-42_1m.", "The magnetic order is undecided, since the lowest states are too close to rank with confidence.", "The gap depends on the order: in r²SCAN+U+rVV10 and on the same k-points, another state, with a net moment of 1.0 μB per formula unit, has a gap that is 0.06 eV narrower.", "The gap in r²SCAN+U+rVV10 may be too narrow, but a U on Mo or W can also open a gap in a crystal that is really a metal."], "on_the_method": {"known_error": "We have no test on magnets or on bands as narrow as its electrons' and holes', whose masses depend strongly on the functional and the U, and whose real carriers often hop as small polarons."}}, "run_times": {"this_property": ["r²SCAN+U+rVV10 single point with band energies, 6 runs (20 atoms, 80 k-points, spin-polarised): from 27 s (bands at 2 k-points) to 2.2 min (bands at 320 k-points) on 16 vCPUs (AMD EPYC), summing to 7.8 min.", "BoltzTraP2, band interpolation and Boltzmann transport (20 atoms, 16 bands, 293 irreducible k-points): 8 s on 4 vCPUs (AMD EPYC).", "Together these used 2.1 vCPU-hours."]}}